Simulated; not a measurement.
{"formula": "C15H11IO2S", "space_group": "P-1", "property": "effective masses", "method": {"name": "r²SCAN+rVV10 without spin–orbit coupling or phonons, as the bare bands' conductivity masses, averaged over each edge's carriers at 300 K", "program": "The DFT code and BoltzTraP2 26.3.1"}, "notes": ["A carrier's mass is the harmonic mean over directions.", "The distance to the next band is the least at one k-point, among the states within 0.1 eV of the edge.", "A density-of-states mass gives the effective density of states at 300 K, and can lie under the conductivity mass where a band isn't parabolic.", "Coordinates of k are in the reciprocal axes of the conventional cell.", "The remaining notes are on the crystal's structure and ground state.", "In a crystal of molecules, the gap in r²SCAN+rVV10 was typically 35 to 45% narrower than by G₀W₀ in our tests."], "values": {"electron_mass_mₑ": 4.9, "electron_masses_by_direction_mₑ": {"at 14° from the normal to the bc plane": 3.2, "at 18° from [011]": 4.7, "at 20° from b": 13}, "electron_density_of_states_mass_mₑ": 3.7, "effective_density_of_conduction_states_at_300_K_per_cm3": 1.8e+20, "conduction_bottom_at": "zone-boundary point k = (0.5, 0, 0)", "distance_to_the_next_conduction_band_eV": 0.17, "hole_mass_mₑ": 3.8, "hole_masses_by_direction_mₑ": {"at 3° from [011]": 2.1, "at 6° from the normal to the bc plane": 3.7, "at 15° from [01−1]": 22}, "hole_density_of_states_mass_mₑ": 5.6, "effective_density_of_valence_states_at_300_K_per_cm3": 3.4e+20, "valence_top_at": "near k = (0.4, −0.23, 0.17)", "distance_to_the_next_valence_band_eV": 0.01}, "structure": {"cell": {"a": 7.71, "b": 8.233, "c": 11.096, "alpha": 93.54, "beta": 92.92, "gamma": 110.6}, "sites": [["C", "2i", 0.02, 0.2062, 0.376], ["C", "2i", 0.0078, 0.7743, 0.8392], ["C", "2i", 0.0019, 0.6949, 0.1888], ["C", "2i", 0.0808, 0.294, 0.2743], ["C", "2i", 0.1304, 0.9507, 0.6362], ["C", "2i", 0.1604, 0.931, 0.8522], ["C", "2i", 0.2209, 0.0192, 0.7491], ["C", "2i", 0.2527, 0.0038, 0.9702], ["C", "2i", 0.2673, 0.935, 0.0785], ["C", "2i", 0.3726, 0.0783, 0.1646], ["C", "2i", 0.4255, 0.5892, 0.7283], ["C", "2i", 0.4173, 0.226, 0.0994], ["C", "2i", 0.4295, 0.0977, 0.2878], ["C", "2i", 0.471, 0.7349, 0.6613], ["C", "2i", 0.482, 0.6072, 0.8509], ["H", "2i", 0.0457, 0.2922, 0.0818], ["H", "2i", 0.049, 0.4374, 0.7834], ["H", "2i", 0.047, 0.7906, 0.2672], ["H", "2i", 0.0904, 0.2607, 0.4644], ["H", "2i", 0.1046, 0.282, 0.8686], ["H", "2i", 0.1998, 0.4142, 0.282], ["H", "2i", 0.1802, 0.0187, 0.557], ["H", "2i", 0.3417, 0.1385, 0.7585], ["H", "2i", 0.35, 0.4608, 0.6841], ["H", "2i", 0.3977, -0.013, 0.3413], ["H", "2i", 0.4527, 0.4942, 0.9022], ["O", "2i", 0.3424, 0.6935, 0.1927], ["O", "2i", 0.3431, 0.1813, 0.9824], ["S", "2i", 0.1992, 0.7118, 0.1034], ["I", "2i", 0.3927, 0.6989, 0.4746]], "relaxed_in": "r²SCAN+rVV10", "starting_structure": "a measured one from the Crystallography Open Database"}, "ground_state": {"method": "r²SCAN+rVV10", "program": "dft", "energy_above_hull_meV_per_atom": 240, "magnetic_order": "none"}, "notes_on_the_results": {"on_the_method": {"known_error": "We have no test on crystals of molecules or on bands as narrow as its electrons' and holes', whose masses depend strongly on the functional, and whose real carriers often hop as small polarons."}}, "run_times": {"this_property": ["r²SCAN+rVV10 single point with band energies, 6 runs (60 atoms, 18 k-points): from 12 s (bands at 1 k-point) to 77 s (bands at 277 k-points) on 16 vCPUs (Intel Xeon), summing to 4.8 min.", "BoltzTraP2, band interpolation and Boltzmann transport (60 atoms, 6 bands, 558 irreducible k-points): 5 s on 4 vCPUs (AMD EPYC).", "Together these used 77 vCPU-minutes."]}}